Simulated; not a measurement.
{"formula": "Sr2Ca3As4", "space_group": "P2_1/c", "property": "electric field gradients and quadrupole couplings", "method": {"name": "r²SCAN+rVV10", "program": "dft", "known_error": "In our tests on 74 crystals, 83 quadrupole couplings of various elements lay typically 10% from the measured ones, and within 25% four times in five, though small ones can be far off."}, "notes": ["The gradients are for atoms at rest. Vzz is the tensor's principal value of largest size. A coupling is the size of eQVzz/h, for the isotope's tabulated quadrupole moment Q (Stone, IAEA, INDC(NDS)-0833, 2021). A site's number counts its element's sites in the structure's order."], "caution": "The crystal's structure or ground state is in some doubt; see the notes after the results.", "values": {"sites": {"Sr": {"Vzz_1e21_V_per_m2": -5.99, "asymmetry": 0.73, "isotope": "87Sr", "quadrupole_coupling_size_MHz": 44.2, "highest_NQR_line_MHz": 7.03}, "Ca1": {"Vzz_1e21_V_per_m2": -2.4, "asymmetry": 0.13, "isotope": "43Ca", "quadrupole_coupling_size_MHz": 2.37, "highest_NQR_line_MHz": 0.507}, "Ca2": {"Vzz_1e21_V_per_m2": -2.77, "asymmetry": 0.36, "isotope": "43Ca", "quadrupole_coupling_size_MHz": 2.73, "highest_NQR_line_MHz": 0.577}, "As1": {"Vzz_1e21_V_per_m2": 31.8, "asymmetry": 0.14, "Vzz_axis": "towards a neighbouring As", "isotope": "75As", "quadrupole_coupling_size_MHz": 239, "highest_NQR_line_MHz": 120}, "As2": {"Vzz_1e21_V_per_m2": 4.05, "asymmetry": 0.57, "Vzz_axis": "at 81° to its shortest bond (to Ca)", "isotope": "75As", "quadrupole_coupling_size_MHz": 30.4, "highest_NQR_line_MHz": 16.0}}}, "structure": {"cell": {"a": 8.422, "b": 7.887, "c": 7.839, "beta": 113.66}, "sites": [["Sr", "4e", 0.3115, 0.1815, 0.451], ["Ca", "2a", 0, 0, 0], ["Ca", "4e", 0.2819, 0.6516, 0.2846], ["As", "4e", 0.0042, 0.1145, 0.6151], ["As", "4e", 0.3969, 0.5381, 0.6763]], "relaxed_in": "r²SCAN+rVV10", "starting_structure": "a guess, made by putting other elements into another crystal's structure, and relaxing or resizing it with learned potentials"}, "ground_state": {"method": "r²SCAN+rVV10", "program": "dft", "energy_above_hull_meV_per_atom": 0, "magnetic_order": "none"}, "notes_on_the_results": {"notes": ["By Löwdin's projections, As1's p orbital along the axis of Vzz holds 0.96 electrons, and the two across it 1.48 each on average; As2's p orbital along the axis of Vzz holds 1.37 electrons, and the two across it 1.40 each on average. These counts move charge from anions to cations, so they compare only between sites with like neighbours, and to about 0.03 electron. In our tests such counts followed large changes of a gradient, but not always those of about 10%.", "The remaining notes are on the crystal's structure and ground state.", "At its size, the gap in r²SCAN+rVV10 is typically 20 to 40% too narrow, by our tests, and can be under half the real one."]}, "run_times": {"this_property": ["r²SCAN+rVV10 single point with electric field gradients (18 atoms, 90 k-points): 15 s on 16 vCPUs (AMD EPYC).", "r²SCAN+rVV10 single point (18 atoms, 90 k-points): 24 s on 16 vCPUs (AMD EPYC).", "Together these used 10 vCPU-minutes."]}}